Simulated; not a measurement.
{"formula": "Li3BN2", "space_group": "P2_1/c", "property": "Seebeck coefficient against doping and temperature", "of": {"carriers": "electrons"}, "method": {"name": "Boltzmann equation at a constant relaxation time, on HSE06's bands with spin–orbit coupling, as our own script fitted them to its levels and r²SCAN's", "program": "The DFT code and BoltzTraP2 26.3.1", "known_error": "In our only tests with gaps over 1 eV in r²SCAN, on three oxides and TiCoSb, whose gaps reach 2.2 eV, it fell short of all 14 measured coefficients, typically by a third."}, "notes": ["BoltzTraP2 interpolated the bands from 303 k-points that symmetry leaves distinct, and misses further points near the edges by about 2 meV.", "Each mass is that of one parabolic band with as many electrons and the same conductivity or Seebeck coefficient.", "The values without an axis are for grains of all orientations side by side. In so low a symmetry the axes are the conductivity's principal ones, which are found anew at each doping and temperature.", "While one sign of carrier conducts, the coefficient depends on how the relaxation time changes with energy, and not on its length. The second set of values has scattering in proportion to the density of states, which in doped crystals missed measurements by more, nearly always falling short, and sometimes had the wrong sign.", "The highest power factor is sought among the dopings of 10¹⁷ to 10²¹ per cm³ that give the coefficient the carriers' own sign, and leave the Fermi level within 0.5 eV of the gap.", "Doping only moves the Fermi level in the static crystal's bands, which is crude at 10²¹ per cm³. Phonon drag and polarons are left out, and whether the crystal can be so doped or so heated isn't calculated.", "The remaining notes are on the crystal's structure and ground state.", "The gap in r²SCAN is typically 20 to 30% too narrow, by our tests."], "structure": {"cell": {"a": 5.105, "b": 7.039, "c": 6.722, "beta": 112.85}, "sites": [["Li", "4e", 0.2428, 0.2078, 0.3136], ["Li", "4e", 0.2487, 0.5126, 0.1247], ["Li", "4e", 0.2503, 0.5167, 0.5012], ["B", "4e", 0.2851, 0.6803, 0.8239], ["N", "4e", 0.0652, 0.5618, 0.7813], ["N", "4e", 0.4938, 0.2032, 0.1338]], "relaxed_in": "r²SCAN", "starting_structure": "a calculated one from the Materials Project"}, "values": {"net_doping_per_cm3": [1e+18, 1e+19, 1e+20, 1e+21], "seebeck_coefficient_microvolt_per_K": {"300 K": [-529, -333, -150, -37], "600 K": [-615, -417, -224, -74], "900 K": [-667, -469, -274, -108]}, "seebeck_coefficient_with_scattering_by_density_of_states_microvolt_per_K": {"300 K": [-478, -283, -112, -13], "600 K": [-569, -372, -183, -37], "900 K": [-618, -420, -227, -61]}, "seebeck_coefficient_by_axis_microvolt_per_K": {"best conducting": {"300 K": [-532, -335, -152, -38], "600 K": [-620, -422, -229, -78], "900 K": [-672, -474, -280, -114]}, "second": {"300 K": [-533, -336, -154, -36], "600 K": [-620, -422, -229, -74], "900 K": [-670, -472, -277, -108]}, "third": {"300 K": [-520, -323, -137, -33], "600 K": [-598, -400, -206, -65], "900 K": [-647, -449, -254, -94]}}, "conductivity_over_relaxation_time_1e18_per_ohm_m_s": {"300 K": [0.044, 0.44, 4.3, 35], "600 K": [0.041, 0.41, 4.0, 34], "900 K": [0.038, 0.38, 3.8, 33]}, "conductivity_over_relaxation_time_by_axis_1e18_per_ohm_m_s": {"best conducting": {"300 K": [0.051, 0.51, 5.1, 45], "600 K": [0.05, 0.5, 4.9, 44], "900 K": [0.048, 0.48, 4.7, 44]}, "second": {"300 K": [0.048, 0.48, 4.8, 42], "600 K": [0.047, 0.47, 4.6, 41], "900 K": [0.045, 0.45, 4.4, 40]}, "third": {"300 K": [0.032, 0.31, 3.0, 18], "600 K": [0.026, 0.26, 2.5, 17], "900 K": [0.023, 0.23, 2.2, 16]}}, "fermi_level_above_the_conduction_band_bottom_eV": {"300 K": [-0.09, -0.03, 0.05, 0.26], "600 K": [-0.24, -0.12, 0.01, 0.25], "900 K": [-0.41, -0.23, -0.04, 0.23]}, "conductivity_mass_in_electron_masses": {"300 K": [0.65, 0.65, 0.66, 0.81], "600 K": [0.69, 0.69, 0.7, 0.82], "900 K": [0.74, 0.74, 0.75, 0.85]}, "seebeck_mass_in_electron_masses": {"300 K": [1.3, 1.3, 1.3, 1.2], "600 K": [1.3, 1.3, 1.3, 1.3], "900 K": [1.3, 1.3, 1.3, 1.3]}, "highest_power_factor_over_relaxation_time_1e10_W_per_m_K2_s": {"300 K": 9.6, "600 K": 23, "900 K": 40}, "doping_at_that_power_factor_per_cm3": {"300 K": 1e+20, "600 K": 3e+20, "900 K": 6e+20}, "seebeck_coefficient_at_that_power_factor_microvolt_per_K": {"300 K": -142, "600 K": -151, "900 K": -142}, "gap_of_these_bands_eV": 4.7}, "ground_state": {"method": "r²SCAN", "program": "dft", "energy_above_hull_meV_per_atom": 0, "magnetic_order": "none"}, "notes_on_the_results": {"notes": ["The bands are r²SCAN's, corrected by a fit to HSE06's own levels at 49 k-points. Near the edges the fit misses a point that is left out of it by about 2 meV, on average.", "The bands have a gap of 4.70 eV, against a gap of 4.00 eV in r²SCAN with spin–orbit coupling.", "Within 0.3 eV of their bottom, the conduction bands have minima at a point near k = (0.3, 0, 0) (2 valleys), at Γ (one valley, 0.01 eV higher) and at a point near k = (0.15, 0, 0) (2 valleys, 0.26 eV higher). Here k is in the reciprocal axes of the conventional cell. Valleys with a barrier of under 15 meV between them count as one."]}, "run_times": {"this_property": ["r²SCAN+SOC single point with band energies, 6 runs (24 atoms, 48 k-points): from 10 s (bands at 9 k-points) to 30 s (bands at 90 k-points) on 16 vCPUs, summing to 1.7 min.", "Gaussian-process model of a hybrid's correction to the bands, 3 runs: 1 to 2 s each on 4 vCPUs, summing to 5 s.", "HSE06+SOC single point with band energies, 2 runs (24 atoms, 20 k-points, light settings): 51 s (bands at 22 k-points) and 70 s (bands at 18 k-points) on 16 vCPUs (AMD EPYC).", "BoltzTraP2, band interpolation and Boltzmann transport (24 atoms, 11 bands, 303 irreducible k-points): 5 s on 4 vCPUs (Intel Xeon).", "BoltzTraP2, band interpolation and search for valleys (24 atoms, 11 bands, 303 irreducible k-points): 2 s on 4 vCPUs (Intel Xeon).", "Together these used 60 vCPU-minutes."]}}